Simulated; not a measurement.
{"formula": "NbSiP", "space_group": "P4/nmm", "property": "surface energy and work function", "of": {"face": "(1 0 0)", "termination": "NbSiP, with NbSiP at 1.71 Å beneath it as cut"}, "method": {"name": "r²SCAN on a slab", "program": "dft", "known_error": "In our r²SCAN tests, work functions were 0.2 eV too low on average and up to 0.7 (37 faces of 16 crystals), and five elements' mean surface energies within 21% of measurement; compounds' are untested."}, "notes": ["The surface stress is rough: in our test on one face of a metal, it went from 0.8 to 1.9 N/m with the mesh and the thickness.", "The cut breaks 15.0 Nb–P (2.62 Å), 7.5 Nb–Nb (3.43 Å), 7.5 Nb–Si (2.67 Å) and 7.5 Si–Si (2.42 Å) bonds per nm², for the two new faces together.", "The slab is bare and stoichiometric. A learned potential (PET-OMat) chose its cut and starting positions, from which r²SCAN relaxed it. A reconstruction may have been missed, and no other thickness was tried."], "structure": {"origin_choice": 2, "cell": {"a": 3.429, "c": 7.753}, "sites": [["Nb", "2c", 0.25, 0.25, 0.2641], ["Si", "2a", 0.75, 0.25, 0], ["P", "2c", 0.25, 0.25, 0.6079]], "relaxed_in": "r²SCAN", "starting_structure": "a calculated one from the Alexandria database", "slab": {"atoms": 30, "thickness_A": 17.1, "surface_cell": {"a": 3.43, "b": 7.75, "gamma": 90.0}}}, "values": {"surface_energy_J_per_m2": 2.04, "work_function_eV": 4.58, "tensile_surface_stress_averaged_over_directions_N_per_m": 0.7, "outer_atoms_move_out_from_slab_middle_A": {"Nb": -0.17, "Si": 0.07, "P": -0.24}}, "ground_state": {"method": "r²SCAN", "program": "dft", "energy_above_hull_meV_per_atom": 16, "magnetic_order": "none"}, "notes_on_the_results": {"notes": ["Another cut of this face gives 2.13 J/m²."]}, "run_times": {"this_property": ["The learned potential PET-OMat, first guess at the structure, which DFT may not use (6 atoms): 7 s on 4 vCPUs (AMD EPYC).", "The learned potential PET-OMat, screening and relaxations of candidate slabs, 3 runs (at most 112 atoms): from 30 s (1 face) to 92 s (12 faces) on 16 vCPUs (Intel Xeon), summing to 2.6 min.", "r²SCAN relaxation in a fixed cell, 4 runs (cell with vacuum, 5 steps): from 9 s (12 atoms, 121 k-points) to 82 s (60 atoms, 33 k-points) on 16 vCPUs (Intel Xeon), summing to 2.9 min.", "r²SCAN single point, 4 runs: from 21 s (6 atoms, 2,304 k-points) to 49 s (6 atoms, 2,352 k-points) on 4 vCPUs (Intel Xeon), summing to 2.2 min.", "r²SCAN single point, 4 runs: from 21 s (12 atoms, 1,216 k-points) to 1.8 min (60 atoms, 64 k-points, cell with vacuum) on 16 vCPUs (Intel Xeon), summing to 3.3 min.", "Together these used 2.5 vCPU-hours.", "These runs were for 4 cuts of its faces together."]}}